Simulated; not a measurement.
{"formula": "NbVO5", "space_group": "P2_1/c", "property": "band gap", "method": {"name": "HSE06, without phonons or spin–orbit coupling, but for the values that name the coupling", "program": "dft", "known_error": "In our tests on 25 oxides of early transition metals to which it gave 2 to 4 eV, HSE06 missed the measured gap, mostly an edge of absorption, by 0.4 eV on average, and was usually too wide."}, "values": {"band_gap_eV": 3.39, "gap_type": "direct", "valence_top_at": "Γ", "conduction_bottom_at": "Γ", "least_direct_gap_eV": 3.39, "band_gap_with_spin_orbit_eV": 3.39}, "structure": {"cell": {"a": 13.765, "b": 5.521, "c": 13.87, "beta": 120.23}, "sites": [["Nb", "4e", 0.0589, 0.2393, 0.202], ["Nb", "4e", 0.4415, 0.7593, 0.6431], ["V", "4e", 0.1542, 0.7363, 0.0921], ["V", "4e", 0.3461, 0.2367, 0.9382], ["O", "4e", 0.0072, 0.5283, 0.2424], ["O", "4e", 0.0766, 0.744, 0.4497], ["O", "4e", 0.1183, 0.5333, 0.6493], ["O", "4e", 0.1293, 0.0301, 0.6334], ["O", "4e", 0.2043, 0.2497, 0.3396], ["O", "4e", 0.2955, 0.7424, 0.634], ["O", "4e", 0.3797, 0.0339, 0.5311], ["O", "4e", 0.3746, 0.5308, 0.5042], ["O", "4e", 0.4225, 0.2347, 0.3724], ["O", "4e", 0.4949, 0.0271, 0.2355]], "relaxed_in": "r²SCAN", "starting_structure": "a calculated one from the Materials Project"}, "ground_state": {"method": "r²SCAN", "program": "dft", "energy_above_hull_meV_per_atom": 0, "band_gap_eV": 2.44, "magnetic_order": "none"}, "notes_on_the_results": {"notes": ["Spin–orbit coupling doesn't change the gap in r²SCAN on this structure, and so is taken not to change HSE06's."]}, "run_times": {"this_property": ["HSE06 single point with band energies (56 atoms, 12 k-points, bands at 6 k-points): 45 s on 32 vCPUs (AMD EPYC).", "r²SCAN+SOC single point with band energies (56 atoms, 12 k-points, with a search for the band edges over many further k-points): 63 s on 16 vCPUs (AMD EPYC).", "Together these used 41 vCPU-minutes.", "Of these, the runs added for a study of the band edges with spin–orbit coupling (methods run: r²SCAN+SOC) used 17 vCPU-minutes.", "A calculation may also rest on runs that weren't added for it."]}}